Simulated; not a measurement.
{"formula": "KVO3", "space_group": "Pbcm", "property": "relaxed structure and ground state", "method": {"name": "RPBE", "program": "dft", "in_general": "The crystal is relaxed with density functional theory in a plane-wave PAW code, using RPBE, a GGA functional, with spin. DFT starts from a learned potential's guess (PET-MAD or PET-OMat) where that lies near the starting structure, and from the starting structure too where the guess goes far. A few collinear magnetic orders are tried wherever a moment survives, and the relaxation keeps the starting symmetry unless such an order lowers it. All this is at 0 K, for perfectly ordered crystals, without zero-point energy, spin–orbit coupling, a Hubbard U or long-range dispersion forces."}, "structure": {"cell": {"a": 5.564, "b": 11.495, "c": 5.824}, "sites": [["K", "4d", 0.0511, 0.1043, 0.25], ["V", "4d", 0.4981, 0.8345, 0.25], ["O", "4c", 0.4048, 0.25, 0], ["O", "4d", 0.2019, 0.8549, 0.25], ["O", "4d", 0.3583, 0.4601, 0.25]], "relaxed_in": "RPBE", "starting_structure": "a measured one from the Crystallography Open Database", "before_relaxation": {"space_group": "Pbcm", "cell": {"a": 5.176, "b": 10.794, "c": 5.68}, "sites": [["K", "4d", 0.0643, 0.1046, 0.25], ["V", "4d", 0.4765, 0.8383, 0.25], ["O", "4c", 0.4112, 0.25, 0], ["O", "4d", 0.1602, 0.8514, 0.25], ["O", "4d", 0.3893, 0.4759, 0.25]]}}, "values": {"volume_Å3_per_atom": 18.63, "density_g_per_cm3": 2.46, "formation_energy_eV_per_atom": -2.283, "band_gap_eV": 3.0, "least_direct_gap_eV": 3.02, "magnetic_order": "none"}, "measured": ["Measured at an unlisted temperature: a = 5.176 Å, b = 10.794 Å and c = 5.680 Å (Hawthorne and Calvo, Journal of Solid State Chemistry 22, 157, 1977; COD 1527491). The relaxed volume is 17.4% larger. In the measured cell, the relaxed fractional coordinates put every atom within 0.24 Å of its measured place."], "notes_on_the_results": {"notes": ["Relaxed KVO₃: space group Pbcm, 20 atoms in the primitive cell, 18.63 Å³ per atom, 2.46 g/cm³", "Neighbours: K has 9 O at 2.82 to 3.46 Å [1 more O at 3.68 Å]. V has 4 O (1 at 1.65, 1 at 1.66 and 2 at 1.83 Å) [VO₄ tetrahedron, uneven bonds, angles 105 to 112°]. O1 has 2 V at 1.83 Å (146° apart) and 2 K at 2.97 Å. O2 has 1 V at 1.66 Å and 4 K (1 at 2.99, 1 at 3.21 and 2 at 3.27 Å). O3 has 1 V at 1.65 Å and 3 K (1 at 2.82 and 2 at 3.46 Å). The shortest V–V distance is 3.50 Å, K–V 3.65 Å and K–K 3.81 Å.", "Formation energy: −2.283 eV per atom, from bcc K (space group Im-3m), bcc V (space group Im-3m) and O₂ molecules.", "Magnetism: no moments survive from a start with parallel spins.", "Band gap (RPBE): 3.00 eV, indirect, from a point near k = (0.5, 0, 0.38) to the zone-boundary point k = (0.5, 0, 0). The least direct gap is 3.02 eV, at the zone-boundary point k = (0.5, 0, 0). Here k is in the reciprocal axes of the conventional cell."]}, "run_times": {"this_calculation": ["RPBE single point, 2 runs (20 atoms): 12 s (36 k-points, spin-polarised) and 13 s (100 k-points) on 4 vCPUs (AMD EPYC).", "RPBE relaxation (20 atoms, 36 k-points, 8 steps): 22 s on 4 vCPUs (AMD EPYC).", "RPBE single point with band energies (20 atoms, 24 k-points, bands at 58 k-points): 8 s on 16 vCPUs (Intel Xeon).", "RPBE single point with band energies, 2 runs (20 atoms, 24 k-points): 9 s (bands at 6 k-points) and 11 s (bands at 16 k-points) on 4 vCPUs (AMD EPYC).", "Together these used 6.6 vCPU-minutes."]}}